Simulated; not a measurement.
{"molecule": "Rh(allyl)(CO)2", "what": "How (allyl)dicarbonylrhodium ionises, takes up an electron and breaks into ions, in the gas", "formula": "C5H5O2Rh", "ligands": {"allyl": "allyl", "CO": "carbonyl"}, "about": "Each species is calculated as one molecule in vacuum, in its lowest form found. Molecules are chosen to fill series, and some have never been made.", "series": ["The ions of M(allyl)(CO)2, in the gas", "The ions of Rh(CO)2X, in the gas", "The ions of Rh(allyl)(CO)ₙ, in the gas", "Ions by the loss of allyl from M(allyl)(CO)2, in the gas", "Ions by the loss of X from Rh(CO)2X, in the gas", "Ions by the loss of allyl from Rh(allyl)(CO)ₙ, in the gas", "Ions by the loss of CO from M(allyl)(CO)2, in the gas", "Ions by the loss of CO from Rh(CO)2X, in the gas", "Ions by the loss of CO from Rh(allyl)(CO)ₙ, in the gas"], "method": {"program": "PySCF 2.15.1, with density fitting. Our own code converges most of its orbitals, by direct minimisation, moves the atoms, and does some of its sums in a faster order.", "structures": "Relaxed in ωB97X-D3(BJ) and def2-TZVP (def2-SVP on C and H past 12 atoms), with core potentials beyond Kr, and with diffuse s and p functions for an anion. Differences of its forces gave the harmonic vibrations. Hirshfeld's charges and spins rest on spherical, spin-restricted Hartree–Fock atoms in their ground configurations, with fractional fillings.", "search": "A neutral's shapes, conformers and spins were searched with the learned potential OrbMol-v2, and then with DFT. Each ion was relaxed in its likely spins, first in def2-SVP, from the neutral's structure, from forms that the potential proposed and, with up to 8 atoms, from stretched and bent ones. It's the lowest form that any start reached, even if its bonds changed. Other isomers weren't searched for, and may lie lower.", "energies": "Differences of single points on those structures, with all electrons and scalar relativity (X2C), in x2c-TZVPPall with diffuse s, p and d functions (on H, x2c-TZVPall with a diffuse s). Each electronic state is the lowest found in ωB97X-D3(BJ), and the other methods start from it. Open shells are unrestricted, and so is a singlet where that was found to lower it. The main method is ωB97M-V, whose VV10 term is added after convergence, and B2GP-PLYP is a double hybrid. Each species has the spin that is lowest in ωB97M-V, unless all three other functionals put another lower. PBE0, and r²SCAN more so, tend to spread a hole or an extra electron too widely, which makes such ions too stable. An anion counts only if it holds its electron, in ωB97M-V and at its own structure, since the energy of one that doesn't depends on the basis.", "CCSD(T)": "On BHandHLYP's determinant of the same state, in x2c-QZVPPall with diffuse s to f functions (on H, x2c-TZVPPall with diffuse s and p). The empty orbitals are cut to the natural ones with fillings over about 10⁻⁴, and MP2 adds the rest. The valence is correlated, with the outer core of groups 1 to 12 and the filled d shell of groups 13 and 14. It isn't extrapolated to a complete basis.", "shared_terms": "Every method's value includes the same spin–orbit shift, from two-component X2C with Boettger's screening, in a split-valence basis, with 30% exact and 70% non-collinear Slater exchange, whose spin part is scaled where a transition metal's spin would otherwise change. In tests that scaling itself lowered a state by up to 0.14 eV (2% of an ionisation energy), and which states had it isn't recorded. The shift can also miss much of a degenerate level's lowering, which matters most in small radicals of heavy metals. Adiabatic values and thresholds are for 0 K, with the same unscaled zero-point energies. Vertical ones have none. An affinity is positive where the anion lies below the neutral.", "neutrals_whose_search_was_refined_in_PBE0-D3(BJ)_in_dft": ["Rh(allyl)(CO)2", "Rh(CO)2", "allyl", "Rh(allyl)(CO)", "CO"]}, "checks_against_measurements": ["On 24 measured vertical ionisation energies of transition metals' compounds (d⁰ and d¹⁰ halides and oxides, metallocenes and two carbonyls), ωB97M-V is off by a mean of 0.22 eV (2.3%), which passes the limit of 5% that was set beforehand, as do its trends. It had no case like this one, so this counts as unchecked.", "On 23 measured adiabatic ionisation energies of transition metals' compounds (small oxides, carbonyls, Cp compounds and three monofluorides), ωB97M-V is off by a mean of 0.22 eV (2.9%), which passes the limit of 5% that was set beforehand, as do its trends. It had no case like this one, so this counts as unchecked.", "On 36 measured adiabatic electron affinities of transition metals' compounds (mostly oxides and carbonyls, with only two halides), ωB97M-V is off by a mean of 0.20 eV (9.8%), which passes the limit of 12% that was set beforehand, as do its trends. It had no case like this one, so this counts as unchecked.", "On 14 measured vertical detachment energies (two thirds of them of metal halides' closed-shell anions), ωB97M-V is off by a mean of 0.13 eV (2.7%), but that is too few to judge. It gave no value for 1 more. Its mean signed error is -2.0%, and its largest is 0.22 eV. Its differences between related molecules are 17% off, and 5 of the 5 that are clearly not zero have the right sign. The other methods' mean errors are PBE0-D3(BJ) 11.1% on 14, r²SCAN-D4 15.0% on 14, B2GP-PLYP-D3(BJ) 5.4% on 14, CCSD(T) 1.2% on 14.", "On 16 measured thresholds of dissociative ionisation (of halomethanes, three hydrides and three carbonyls), ωB97M-V is off by a mean of 0.25 eV (2.1%), which passes the limit of 3% that was set beforehand, as do its trends. It had no case like this one, so this counts as unchecked.", "Vertical affinities and the other thresholds have no check of their own."], "check_of_the_search": "120 of these molecules, of up to 25 atoms, were drawn at random and calculated again from other starts, with twice the search. Of 63 main-group ones, 59 kept their ionisation energies and adiabatic affinity within 0.05 eV (about 0.5% of an ionisation energy), and in 1 a value changed by over 0.2 eV or only one search found the ion. Of 57 with a transition metal, 54 kept their ionisation energies and adiabatic affinity within 0.05 eV (about 0.5% of an ionisation energy), and in none a value changed by over 0.2 eV or only one search found the ion.", "check_in_a_second_code": "Psi4 1.11 repeated ωB97M-V's single points for 56 small molecules drawn at random, from its own first guess and with no search for the electronic state. Of 99 adiabatic ionisation energies and affinities, 88 agree within 0.02 eV (about 0.2% of an ionisation energy, or 1% of an affinity), and 9 differ by over 0.1 eV. In 8 of those Psi4's total energies are the higher, as they would be if it stopped in a higher state. The median difference is 0.3 meV. ", "doubts": ["Some of these results are doubtful; see the notes after them."], "ionisation": {"vertical_ionisation_energy": {"eV": {"ωB97M-V": 7.98, "PBE0-D3(BJ)": 8.03, "r²SCAN-D4": 8.16, "B2GP-PLYP-D3(BJ)": 8.31, "CCSD(T)": 8.16}, "agreement": "They agree on its sign, and span 0.33 eV (4% of ωB97M-V's).", "of_which_eV": {"spin–orbit": -0.02}}, "adiabatic_ionisation_energy": {"eV": {"ωB97M-V": 7.7, "PBE0-D3(BJ)": 7.88, "r²SCAN-D4": 8.06, "B2GP-PLYP-D3(BJ)": 8.16, "CCSD(T)": 7.97}, "agreement": "They agree on its sign, and span 0.46 eV (6% of ωB97M-V's).", "of_which_eV": {"zero-point": 0.01, "spin–orbit": -0.02}}, "the_ion's_relaxation_from_the_neutral's_structure_in_ωB97M-V_eV": -0.28, "the_orbital_that_is_emptied_in_ωB97M-V": {"percent_on": {"Rh 4d": 83, "Rh 5s": 10, "C 2p": 5}, "rms_radius_Å": 1.2, "without_that_electron_it_is_a": "doublet"}}, "attachment": {"adiabatic_electron_affinity": {"eV": {"ωB97M-V": 0.28, "PBE0-D3(BJ)": 0.45, "r²SCAN-D4": 0.6, "B2GP-PLYP-D3(BJ)": 0.44, "CCSD(T)": 0.39}, "agreement": "They agree on its sign, and span 0.32 eV (114% of ωB97M-V's).", "of_which_eV": {"zero-point": 0.09, "spin–orbit": 0.0}}, "anion's_vertical_detachment_energy": {"eV": {"ωB97M-V": 0.94, "PBE0-D3(BJ)": 1.07, "r²SCAN-D4": 1.16, "B2GP-PLYP-D3(BJ)": 1.02, "CCSD(T)": 0.97}, "agreement": "They agree on its sign, and span 0.22 eV (23% of ωB97M-V's).", "of_which_eV": {"spin–orbit": 0.0}}, "the_extra_electron's_orbital_in_the_relaxed_anion_in_ωB97M-V": {"percent_on": {"C 2p": 57, "Rh 4d": 14, "O 2p": 13, "C 2s": 5, "beyond the free atoms' filled and partly filled shells": 10}, "rms_radius_Å": 2.3, "without_that_electron_it_is_a": "singlet"}, "notes": ["At the neutral's structure, Rh(allyl)(CO)2⁻ isn't bound in these calculations, so no vertical affinity is given."]}, "breaking": {"a_threshold_is": "The least energy that an electron has to bring, for two parts at rest in their lowest forms. An ion can appear later than that, since no barrier or rate of breaking is calculated, and attachment happens only at the molecule's resonances, which aren't calculated either. A negative threshold means that the step gives out energy. To break a bond into neutrals or an ion pair, an electron usually has to excite the molecule first, which can take several eV more than the energy given. Only the breaks that are listed were calculated, and another, such as one within a ligand or the loss of H2 or HX, may need less.", "breaks": [{"parts": [{"species": "Rh(CO)2", "name": "dicarbonylrhodium", "spins": {"Rh(CO)2": "doublet", "Rh(CO)2⁺": "singlet", "Rh(CO)2⁻": "singlet"}, "in_ωB97M-V_eV": {"adiabatic ionisation energy": 7.66, "adiabatic electron affinity": 1.82}}, {"species": "allyl", "name": "allyl radical", "spins": {"allyl": "doublet", "allyl⁺": "singlet", "allyl⁻": "singlet"}, "in_ωB97M-V_eV": {"adiabatic ionisation energy": 8.01, "adiabatic electron affinity": 0.49}}], "thresholds": [{"bond dissociation energy at 0 K": "Rh(allyl)(CO)2 → Rh(CO)2 + allyl", "eV": {"ωB97M-V": 3.25, "PBE0-D3(BJ)": 3.17, "r²SCAN-D4": 3.16, "B2GP-PLYP-D3(BJ)": 3.5, "CCSD(T)": 3.49}, "agreement": "They agree on its sign, and span 0.34 eV (10% of ωB97M-V's).", "of_which_eV": {"zero-point": -0.17, "spin–orbit": 0.0}}, {"dissociative ionisation": "e⁻ + Rh(allyl)(CO)2 → Rh(CO)2⁺ + allyl + 2 e⁻", "eV": {"ωB97M-V": 10.91, "PBE0-D3(BJ)": 11.03, "r²SCAN-D4": 11.17, "B2GP-PLYP-D3(BJ)": 11.48, "CCSD(T)": 11.27}, "agreement": "They agree on its sign, and span 0.57 eV (5% of ωB97M-V's).", "of_which_eV": {"zero-point": -0.13, "spin–orbit": 0.0}, "dissociation_energy_of_Rh(allyl)(CO)2⁺_into_these_in_ωB97M-V_eV": 3.21}, {"dissociative ionisation": "e⁻ + Rh(allyl)(CO)2 → Rh(CO)2 + allyl⁺ + 2 e⁻", "eV": {"ωB97M-V": 11.26, "PBE0-D3(BJ)": 11.36, "r²SCAN-D4": 11.47, "B2GP-PLYP-D3(BJ)": 11.48, "CCSD(T)": 11.58}, "agreement": "They agree on its sign, and span 0.32 eV (3% of ωB97M-V's).", "of_which_eV": {"zero-point": -0.11, "spin–orbit": 0.0}, "dissociation_energy_of_Rh(allyl)(CO)2⁺_into_these_in_ωB97M-V_eV": 3.57}, {"dissociative attachment": "e⁻ + Rh(allyl)(CO)2 → Rh(CO)2⁻ + allyl", "eV": {"ωB97M-V": 1.44, "PBE0-D3(BJ)": 1.16, "r²SCAN-D4": 0.94, "B2GP-PLYP-D3(BJ)": 0.98, "CCSD(T)": 1.26}, "agreement": "They agree on its sign, and span 0.50 eV (35% of ωB97M-V's).", "of_which_eV": {"zero-point": -0.17, "spin–orbit": 0.0}, "dissociation_energy_of_Rh(allyl)(CO)2⁻_into_these_in_ωB97M-V_eV": 1.71}, {"dissociative attachment": "e⁻ + Rh(allyl)(CO)2 → Rh(CO)2 + allyl⁻", "eV": {"ωB97M-V": 2.77, "PBE0-D3(BJ)": 2.77, "r²SCAN-D4": 2.83, "B2GP-PLYP-D3(BJ)": 3.04, "CCSD(T)": 3.01}, "agreement": "They agree on its sign, and span 0.27 eV (10% of ωB97M-V's).", "of_which_eV": {"zero-point": -0.25, "spin–orbit": 0.0}, "dissociation_energy_of_Rh(allyl)(CO)2⁻_into_these_in_ωB97M-V_eV": 3.04}, {"ion pair": "e⁻ + Rh(allyl)(CO)2 → Rh(CO)2⁻ + allyl⁺ + e⁻", "eV": {"ωB97M-V": 9.45, "PBE0-D3(BJ)": 9.34, "r²SCAN-D4": 9.24, "B2GP-PLYP-D3(BJ)": 8.95, "CCSD(T)": 9.35}, "agreement": "They agree on its sign, and span 0.50 eV (5% of ωB97M-V's).", "of_which_eV": {"zero-point": -0.11, "spin–orbit": 0.0}}]}, {"parts": [{"species": "Rh(allyl)(CO)", "name": "(allyl)(carbonyl)rhodium", "spins": {"Rh(allyl)(CO)": "singlet", "Rh(allyl)(CO)⁺": "doublet", "Rh(allyl)(CO)⁻": "doublet"}, "in_ωB97M-V_eV": {"adiabatic ionisation energy": 7.26, "adiabatic electron affinity": 0.78}}, {"species": "CO", "name": "carbon monoxide", "spins": {"CO": "singlet", "CO⁺": "doublet"}, "in_ωB97M-V_eV": {"adiabatic ionisation energy": 14.21}, "notes": ["No form of CO⁻ was found that holds its electron and lies less than 1 eV above CO, in ωB97X-D3(BJ) and without zero-point energy."]}], "thresholds": [{"bond dissociation energy at 0 K": "Rh(allyl)(CO)2 → Rh(allyl)(CO) + CO", "eV": {"ωB97M-V": 1.78, "PBE0-D3(BJ)": 2.02, "r²SCAN-D4": 2.17, "B2GP-PLYP-D3(BJ)": 2.04, "CCSD(T)": 1.9}, "agreement": "They agree on its sign, and span 0.39 eV (22% of ωB97M-V's).", "of_which_eV": {"zero-point": -0.1, "spin–orbit": 0.0}}, {"dissociative ionisation": "e⁻ + Rh(allyl)(CO)2 → Rh(allyl)(CO)⁺ + CO + 2 e⁻", "eV": {"ωB97M-V": 9.04, "PBE0-D3(BJ)": 9.4, "r²SCAN-D4": 9.7, "B2GP-PLYP-D3(BJ)": 9.7, "CCSD(T)": 9.4}, "agreement": "They agree on its sign, and span 0.66 eV (7% of ωB97M-V's).", "of_which_eV": {"zero-point": -0.08, "spin–orbit": -0.03}, "dissociation_energy_of_Rh(allyl)(CO)2⁺_into_these_in_ωB97M-V_eV": 1.34}, {"dissociative ionisation": "e⁻ + Rh(allyl)(CO)2 → Rh(allyl)(CO) + CO⁺ + 2 e⁻", "eV": {"ωB97M-V": 15.99, "PBE0-D3(BJ)": 16.0, "r²SCAN-D4": 16.0, "B2GP-PLYP-D3(BJ)": 16.07, "CCSD(T)": 15.9}, "agreement": "They agree on its sign, and span 0.17 eV (1% of ωB97M-V's).", "of_which_eV": {"zero-point": -0.09, "spin–orbit": 0.0}, "dissociation_energy_of_Rh(allyl)(CO)2⁺_into_these_in_ωB97M-V_eV": 8.3}, {"dissociative attachment": "e⁻ + Rh(allyl)(CO)2 → Rh(allyl)(CO)⁻ + CO", "eV": {"ωB97M-V": 1.0, "PBE0-D3(BJ)": 1.13, "r²SCAN-D4": 1.14, "B2GP-PLYP-D3(BJ)": 1.09, "CCSD(T)": 0.96}, "agreement": "They agree on its sign, and span 0.18 eV (18% of ωB97M-V's).", "of_which_eV": {"zero-point": -0.16, "spin–orbit": 0.0}, "dissociation_energy_of_Rh(allyl)(CO)2⁻_into_these_in_ωB97M-V_eV": 1.27}, {"ion pair": "e⁻ + Rh(allyl)(CO)2 → Rh(allyl)(CO)⁻ + CO⁺ + e⁻", "eV": {"ωB97M-V": 15.21, "PBE0-D3(BJ)": 15.1, "r²SCAN-D4": 14.97, "B2GP-PLYP-D3(BJ)": 15.11, "CCSD(T)": 14.96}, "agreement": "They agree on its sign, and span 0.25 eV (2% of ωB97M-V's).", "of_which_eV": {"zero-point": -0.16, "spin–orbit": 0.0}}]}], "notes": ["In ωB97M-V the lowest dissociative ionisation here is e⁻ + Rh(allyl)(CO)2 → Rh(allyl)(CO)⁺ + CO + 2 e⁻, at 9.04 eV. It's the lowest in the other methods too.", "In ωB97M-V the lowest dissociative attachment here is e⁻ + Rh(allyl)(CO)2 → Rh(allyl)(CO)⁻ + CO, at 1.00 eV. Another is lower in r²SCAN-D4 and B2GP-PLYP-D3(BJ)."]}, "structures": [{"species": "Rh(allyl)(CO)2", "spin": "singlet", "in_ωB97X-D3(BJ)": {"parts": [{"part": "Rh", "count": 1, "Hirshfeld_charge_e": 0.16}, {"part": "allyl", "count": 1, "distances_Å": {"Rh–C": [2.171, 2.171, 2.174]}, "Hirshfeld_charge_e": -0.06}, {"part": "CO", "count": 2, "distances_Å": {"Rh–C": 1.895}, "Hirshfeld_charge_e": -0.05}], "angles_degrees": {"C–Rh–C": [98], "C–Rh–allyl": [131]}, "zero_point_energy_eV": 2.392, "atoms_Å": "Rh 0.000 0.000 0.000; C 1.221 -0.852 1.580; C 2.021 -0.677 0.430; C 1.606 -1.218 -0.806; H 1.471 -0.307 2.493; H 0.680 -1.796 1.726; H 2.782 0.112 0.432; H 1.094 -2.189 -0.829; H 2.151 -0.952 -1.715; C -1.238 0.882 1.130; O -1.973 1.407 1.828; C -0.788 0.455 -1.662; O -1.246 0.717 -2.673"}}, {"species": "Rh(allyl)(CO)2⁺", "spin": "doublet", "⟨S²⟩_in_ωB97M-V": 0.75, "starts_relaxed": {"by the learned potential": 26, "by DFT": 2}, "in_ωB97X-D3(BJ)": {"parts": [{"part": "Rh", "count": 1, "Hirshfeld_charge_e": 0.48, "Hirshfeld_spin": 0.99}, {"part": "allyl", "count": 1, "distances_Å": {"Rh–C": [2.169, 2.169, 2.184]}, "Hirshfeld_charge_e": 0.24, "Hirshfeld_spin": 0.0}, {"part": "CO", "count": 2, "distances_Å": {"Rh–C": 2.013}, "Hirshfeld_charge_e": 0.14, "Hirshfeld_spin": 0.01}], "angles_degrees": {"C–Rh–C": [100], "C–Rh–allyl": [130]}, "zero_point_energy_eV": 2.4, "atoms_Å": "Rh 0.000 0.000 0.000; C 1.172 -0.928 1.571; C 1.996 -0.771 0.436; C 1.556 -1.279 -0.804; H 1.412 -0.393 2.494; H 0.592 -1.853 1.696; H 2.783 -0.005 0.449; H 1.000 -2.228 -0.835; H 2.093 -1.018 -1.720; C -1.343 0.846 1.239; O -2.084 1.293 1.955; C -0.855 0.404 -1.778; O -1.318 0.601 -2.783"}}, {"species": "Rh(allyl)(CO)2⁻", "spin": "doublet", "⟨S²⟩_in_ωB97M-V": 0.77, "starts_relaxed": {"by the learned potential": 22, "by DFT": 2}, "in_ωB97X-D3(BJ)": {"parts": [{"part": "Rh", "count": 1, "Hirshfeld_charge_e": 0.08, "Hirshfeld_spin": 0.24}, {"part": "allyl", "count": 1, "distances_Å": {"Rh–C": [2.137, 2.206, 2.275]}, "Hirshfeld_charge_e": -0.47, "Hirshfeld_spin": 0.27}, {"part": "CO", "count": 1, "distances_Å": {"Rh–C": 1.873}, "Hirshfeld_charge_e": -0.3, "Hirshfeld_spin": 0.21}, {"part": "CO", "count": 1, "distances_Å": {"Rh–C": 1.877}, "Hirshfeld_charge_e": -0.31, "Hirshfeld_spin": 0.28}], "angles_degrees": {"C–Rh–C": [100], "C–Rh–allyl": [127, 133]}, "zero_point_energy_eV": 2.301, "atoms_Å": "Rh 0.000 0.000 0.000; C 1.047 -1.896 -0.420; C 1.144 -1.532 0.955; C 1.814 -0.337 1.331; H 0.474 -2.791 -0.687; H 1.882 -1.665 -1.092; H 0.566 -2.084 1.705; H 2.654 0.035 0.733; H 1.792 -0.018 2.378; C -0.958 1.238 1.028; O -1.489 2.108 1.594; C -0.670 0.399 -1.707; O -1.224 0.542 -2.724"}}], "notes_on_the_results": {"doubts": ["ωB97M-V is 0.36 eV from CCSD(T) for e⁻ + Rh(allyl)(CO)2 → Rh(allyl)(CO)⁺ + CO + 2 e⁻ (and over 0.35 eV for 1 more threshold), so the main value is unsure.", "The methods disagree on the spin of Rh(CO)2⁺: the triplet is lower in ωB97M-V, by up to 0.08 eV. The relaxed Rh(CO)2⁺ is taken as the singlet in every method."]}, "run_times": ["ωB97X-D3(BJ) relaxations of a neutral species, with its vibrations, and its single points in four functionals and with spin–orbit coupling, and its ions at that structure, its Hartree–Fock orbitals and its dipole in small fields, in PySCF, 2 runs (11 to 13 atoms): 613 to 789 s each on 8 vCPUs (AMD EPYC, Intel Xeon).", "CCSD(T) in a quadruple-zeta basis, in PySCF, 5 runs (13 atoms): 815 to 8,351 s each on 32 vCPUs (AMD EPYC, Intel Xeon).", "search over the ions' shapes, conformers and spins, with the learned potential OrbMol-v2, 4 runs (5 to 13 atoms): 38 to 60 s each on 4 vCPUs (AMD EPYC).", "ωB97X-D3(BJ) relaxations of a cation, with its vibrations, and its single points in four functionals and with spin–orbit coupling, in PySCF, 2 runs (11 to 13 atoms): 757 to 907 s each on 8 vCPUs (AMD EPYC).", "ωB97X-D3(BJ) relaxations of an anion, with its vibrations, and its single points in four functionals and with spin–orbit coupling, in PySCF, 2 runs (11 to 13 atoms): 889 to 1,100 s each on 8 vCPUs (AMD EPYC).", "ωB97X-D3(BJ) relaxations of a neutral species, with its vibrations, and its single points in four functionals and with spin–orbit coupling, and its ions at that structure, its Hartree–Fock orbitals and its dipole in small fields, in PySCF, 3 runs (2 to 8 atoms): 21 to 1,090 s each on 4 vCPUs (AMD EPYC).", "CCSD(T) in a quadruple-zeta basis, in PySCF, 12 runs (5 to 11 atoms): 136 to 4,670 s each on 16 vCPUs (AMD EPYC, Intel Xeon).", "ωB97X-D3(BJ) relaxations of a cation, with its vibrations, and its single points in four functionals and with spin–orbit coupling, in PySCF, 3 runs (2 to 8 atoms): 26 to 832 s each on 4 vCPUs (AMD EPYC).", "ωB97X-D3(BJ) relaxations of an anion, with its vibrations, and its single points in four functionals and with spin–orbit coupling, in PySCF, 2 runs (5 to 8 atoms): 205 to 536 s each on 4 vCPUs (AMD EPYC).", "CCSD(T) in a quadruple-zeta basis, in PySCF, 5 runs (2 to 8 atoms): 7 to 119 s each on 4 vCPUs (AMD EPYC).", "ωB97X-D3(BJ) relaxations of an anion, in PySCF (2 atoms): 14 s on 4 vCPUs (AMD EPYC)."]}